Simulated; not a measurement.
{"formula": "Ta2CSeS", "space_group": "P3m1", "property": "one free layer's structure and bands, and the energy to peel it off the crystal", "method": {"name": "r²SCAN+rVV10", "program": "dft", "known_error": "In our tests its exfoliation energies lay within the wide scatter of measurements for three crystals and 35% under the one measurement for a fourth, and of gapless layers only graphene has been compared, whose work function it put 0.3 eV too low."}, "notes": ["The layer is polar, so its work functions are for its lower face and then its upper one, by the heights in its structure.", "The layer's values leave out spin–orbit coupling.", "The shortest contact between the crystal's layers is Se–S.", "The layer was relaxed with about 14 Å of vacuum between its images, keeping its symmetry, and wasn't tested for distortions or unstable vibrations. Its cell is converged to about 0.3% by its stress, with any steps made between relaxations in fixed cells.", "The space group and the ground state are the bulk crystal's, as are the sizes of the errors in the later notes, though their warnings about the method hold for the layer too."], "structure": {"free_layer": {"layer_group_in_its_standard_setting": "p3m1", "cell": {"a": 3.294, "b": 3.294, "gamma": 120.0}, "columns": ["element", "x", "y", "height_Å"], "atoms": [["Ta", 0.3333, 0.6667, -1.258], ["Ta", 0.0, 0.0, 1.067], ["C", 0.6667, 0.3333, -0.077], ["Se", 0.3333, 0.6667, 2.858], ["S", 0.0, 0.0, -2.858]], "relaxed_in": "r²SCAN+rVV10"}, "bulk_crystal": {"cell": {"a": 3.294, "c": 8.833}, "sites": [["Ta", "1a", 0, 0, 0], ["Ta", "1b", "1/3", "2/3", 0.2635], ["C", "1c", "2/3", "1/3", 0.1338], ["Se", "1a", 0, 0, 0.4661], ["S", "1b", "1/3", "2/3", 0.8188]], "relaxed_in": "r²SCAN+rVV10", "starting_structure": "a calculated one from the Open Quantum Materials Database"}}, "values": {"exfoliation_energy_meV_per_Å2": 26.0, "exfoliation_energy_meV_per_atom": 49, "layer_band_gap_eV": 0.0, "layer_states_at_fermi_level_per_eV_per_atom": 0.2, "layer_work_function_eV": [5.58, 4.99], "layer_step_in_vacuum_level_eV": 0.59, "layer_magnetic_order": "none", "layer_thickness_between_outermost_nuclei_Å": 5.72, "layer_strain_when_freed_percent": 0.0, "layer_spacing_in_the_crystal_Å": 8.83, "shortest_contact_between_layers_Å": 3.65}, "ground_state": {"method": "r²SCAN+rVV10", "program": "dft", "energy_above_hull_meV_per_atom": 6, "magnetic_order": "none"}, "run_times": {"this_property": ["r²SCAN+rVV10 single point, 7 runs (5 atoms): from 7 s (289 k-points, cell with vacuum) to 47 s (2,312 k-points) on 4 vCPUs (AMD EPYC), summing to 2.7 min.", "r²SCAN+rVV10 single point (5 atoms, 2,312 k-points): 30 s on 16 vCPUs (AMD EPYC).", "r²SCAN+rVV10 relaxation in a fixed cell, 2 runs (5 atoms, 289 k-points, cell with vacuum): 8 s (3 steps) and 8 s (4 steps) on 16 vCPUs (AMD EPYC).", "r²SCAN+rVV10 single point with band energies (5 atoms, 289 k-points, bands at 172 k-points, cell with vacuum): 12 s on 16 vCPUs (AMD EPYC).", "Together these used 26 vCPU-minutes."]}}